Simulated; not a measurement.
{"formula": "YCuHfS4", "space_group": "Imma", "property": "band gap under pressure", "method": {"name": "r²SCAN, from cells of slightly less and more volume with the shape and atoms relaxed, at 0 K", "program": "dft", "known_error": "In our tests of r²SCAN on nine mostly stiff crystals without moments, the gap's dE/d ln V was on average 1.0 eV from the measured one and its dE/dP 7 meV per GPa, though a soft crystal's error per GPa can be many times that."}, "notes": ["The slopes leave out spin–orbit coupling, which can change them.", "The remaining notes are on the crystal's structure and ground state.", "r²SCAN puts Cu's and Ag's filled d levels too high, so such a compound's gap is typically 0.6 to 1.1 eV too narrow, and can close."], "values": {"gap_slope_with_pressure_meV_per_GPa": -37.9, "gap_slope_with_log_volume_eV": 2.82, "least_direct_gap_slope_with_log_volume_eV": 2.82, "hydrostatic_bulk_modulus_GPa": 74.3}, "structure": {"cell": {"a": 7.431, "b": 7.594, "c": 10.681}, "sites": [["Y", "4a", 0, 0, 0], ["Cu", "4e", 0, 0.25, 0.6212], ["Hf", "4c", 0.25, 0.25, 0.25], ["S", "8h", 0, 0.0138, 0.2552], ["S", "8i", 0.244, 0.25, 0.4873]], "relaxed_in": "r²SCAN", "starting_structure": "a calculated one from the Alexandria database"}, "ground_state": {"method": "r²SCAN", "program": "dft", "energy_above_hull_meV_per_atom": 10, "band_gap_eV": 0.27, "band_gap_with_spin_orbit_eV": 0.27, "magnetic_order": "none"}, "notes_on_the_results": {"notes": ["With 1% less and more volume (steps of 0.01 in ln V), and the shape and atoms relaxed, the pressure changes by +0.77 and −0.72 GPa, which is a bulk modulus of 74.3 GPa. Each 1% of volume changes a by 0.30%, b by 0.40% and c by 0.30%.", "The r²SCAN gap changes by −28 meV when squeezed and by +28 meV when stretched, so dE/d ln V is 2.82 eV and dE/dP is −37.9 meV per GPa.", "The gap stays direct, so the least direct gap has nearly the same slope."]}, "run_times": {"this_property": ["r²SCAN relaxation in a fixed cell, 6 runs (14 atoms, 5×5×5 k-mesh): from 11 s (3 steps) to 15 s (4 steps) on 16 vCPUs (AMD EPYC), summing to 79 s.", "r²SCAN single point with band energies, 3 runs (14 atoms, 72 k-points): from 8 s (bands at 72 k-points) to 14 s (bands at 92 k-points) on 16 vCPUs (AMD EPYC), summing to 33 s.", "Together these used 30 vCPU-minutes."]}}